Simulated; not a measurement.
{"material": "amorphous Ge₁₄Sb₁₀As₆Te₇₀", "family": "selector and phase-change alloys", "design": {"base": "Te", "second": "Ge", "second_percent": 14, "third": "As", "third_percent": 6, "fourth": "Sb", "fourth_percent": 10}, "nominal_atomic_percent": {"As": 6.0, "Ge": 14.0, "Sb": 10.0, "Te": 70.0}, "method": "One cell of this glass, which learned potentials quenched from the melt and DFT then relaxed. One cell's values scatter about the glass's. The melts were cooled under a load, which was chosen to bring six trial glasses near their measured densities. So fast a quench leaves more disorder than a real glass has, and the composition may really crystallise or unmix. VASP then calculated the cells in r²SCAN+rVV10 at one k-point, without spin. A cell counts as relaxed if no force is over 0.15 eV/Å. A learned potential proposes how the ions follow a strain or a field, and directions in which it slides are pinned. That can leave one cell's modulus a fifth too high. The moduli are Voigt's averages, an upper bound. Neighbours are counted within 0.4 Å of the sum of their covalent radii but not across four-membered rings, and their means are over the atoms. The mean bond length averages each kind of bond's median. The formation energy is from the elements' crystals and molecules, whose runs had their own cutoff and k-meshes, with no correction. The electrons' responses are plain r²SCAN's. The spectrum is of independent electrons on a finer mesh, with the empty bands raised by HSE06's shift. Tauc's line is fitted where α is 100,000 to 400,000 per cm. The index is at 1550 nm, from that spectrum alone. The index leaves out the defects' absorption, below the Tauc gap or under 0.25 eV in r²SCAN. A nearly gapless cell's index can be a fifth from the others'.", "check_against_measurements": {"summary": "Against measurements on chalcogenide films and glasses, this method's mean error, and its root-mean-square error in a change, were: density 3% low and 4% (32 cases, and 1 with no value); Young's modulus 14% low and 20% (32 cases); index 7% high and 11% (18 cases); dielectric constant κ 4% high and 24% (8 cases, and 2 with no value); Tauc gap 22% low and 29% (27 cases). Over amorphous materials of all sorts, they were 1% high and 2% for 50 bond lengths, and 1% high and 13% for 53 coordination numbers. Between like materials the Tauc gap did no better than predicting no change. There were too few cases to judge dielectric constant κ. No formation energy or thermal conductivity was compared.", "properties": {"density": {"bar": "met", "least_change_taken_as_resolved": "10%"}, "Young's modulus": {"bar": "missed, with an error in a change of 20%, against a bar of 13% and 44% for predicting no change", "least_change_taken_as_resolved": "22%"}, "refractive index": {"bar": "missed, with an error in a change of 11%, against a bar of 3.5% and 22% for predicting no change", "least_change_taken_as_resolved": "13%"}, "mean bond length": {"bar": "missed, with an error in a change of 2.7% among films, against a bar of 2% and 22% for predicting no change", "least_change_taken_as_resolved": "4%"}, "mean coordination number": {"bar": "missed, with an error in a change of 13% (15% among films), against a bar of 10% and 69% for predicting no change", "least_change_taken_as_resolved": "17%"}}, "failed": {"Tauc gap, between like materials": "an error in a change of 29%, against a bar of 9% and 24% for predicting no change"}}, "atoms_in_the_cell": {"As": 6, "Ge": 14, "Sb": 10, "Te": 70}, "density_g_per_cm3": 5.617, "youngs_modulus_gpa": 20.499, "mean_coordination": 2.56, "mean_bond_length_angstrom": 2.792, "formation_energy_ev_per_atom": 0.079, "refractive_index": 4.617, "bulk_modulus_gpa": 17.136, "shear_modulus_gpa": 7.88, "hse06_gap_between_levels_at_gamma_ev": 0.291, "failures": ["It gave no response to a field. Its gap in r²SCAN is under 0.25 eV, which is too narrow for a finite field."], "structure_from_the_learned_potential": {"cubic_cell_side_angstrom": 14.915, "positions_angstrom": {"As": [[2.164, 10.318, 5.922], [12.768, 0.529, 2.684], [10.012, 12.93, 7.95], [11.096, 9.264, 9.233], [10.807, 13.449, 5.61], [8.499, 10.971, 7.789]], "Ge": [[14.09, 8.54, 7.112], [3.369, 10.361, 9.228], [12.227, 4.496, 5.635], [2.835, 6.067, 14.695], [5.605, 7.825, 1.183], [4.044, 14.433, 5.485], [3.497, 1.789, 8.303], [3.911, 5.132, 12.611], [10.432, 8.18, 7.097], [13.047, 7.925, 0.632], [11.908, 11.388, 8.262], [6.107, 5.149, 1.753], [0.587, 11.273, 8.824], [2.61, 13.426, 11.347]], "Sb": [[0.898, 12.595, 2.599], [8.226, 0.34, 11.409], [9.28, 8.829, 0.039], [5.798, 7.844, 8.423], [11.424, 12.844, 0.155], [6.128, 3.675, 10.271], [0.428, 1.44, 5.494], [4.69, 9.501, 12.397], [5.032, 1.659, 14.056], [9.962, 2.415, 8.25]], "Te": [[0.123, 4.4, 5.986], [12.893, 4.398, 2.811], [6.661, 2.486, 2.591], [3.213, 2.139, 5.557], [12.861, 12.833, 2.969], [3.543, 13.219, 14.058], [0.25, 5.875, 14.632], [13.732, 3.343, 12.102], [1.53, 13.42, 5.276], [0.389, 1.353, 2.595], [3.359, 4.968, 2.11], [4.131, 7.721, 3.591], [5.804, 11.202, 10.088], [4.912, 14.5, 2.873], [7.157, 9.886, 1.667], [13.396, 10.889, 6.14], [9.239, 5.955, 0.836], [3.862, 12.082, 1.823], [0.425, 5.73, 11.843], [3.304, 8.704, 0.066], [2.382, 13.49, 8.617], [11.71, 8.568, 12.796], [8.96, 3.078, 10.942], [1.599, 7.799, 6.639], [11.682, 0.98, 11.836], [0.911, 9.926, 3.584], [10.468, 6.113, 12.225], [11.846, 4.829, 8.609], [6.287, 12.257, 7.147], [12.76, 0.467, 14.896], [14.864, 9.915, 0.319], [6.777, 7.719, 13.058], [8.468, 1.0, 14.273], [13.473, 12.535, 9.947], [0.409, 14.796, 11.81], [11.869, 4.421, 13.882], [4.716, 9.928, 5.307], [11.206, 9.545, 2.043], [6.413, 6.328, 4.483], [14.561, 4.002, 8.726], [6.218, 4.242, 13.817], [0.836, 14.394, 14.554], [12.371, 7.282, 5.485], [1.721, 10.888, 11.398], [10.663, 12.969, 12.203], [9.2, 4.554, 4.855], [9.443, 3.012, 2.557], [5.422, 1.006, 11.13], [3.612, 1.871, 1.854], [7.829, 0.366, 8.151], [13.487, 8.303, 9.623], [0.784, 1.034, 8.727], [3.165, 4.305, 9.202], [3.59, 7.829, 10.27], [9.061, 9.755, 5.531], [9.968, 7.02, 3.301], [7.716, 6.919, 10.32], [6.711, 12.381, 13.004], [11.793, 0.977, 5.846], [9.001, 6.096, 7.74], [8.974, 10.703, 12.479], [4.736, 5.518, 7.063], [6.498, 2.765, 7.545], [7.132, 12.386, 4.396], [12.003, 0.666, 9.1], [2.632, 2.837, 13.062], [14.504, 6.616, 2.784], [13.27, 11.367, 13.503], [7.769, 13.452, 0.448], [8.797, 14.579, 4.362]]}}, "structure_relaxed_by_dft": {"cubic_cell_side_angstrom": 15.087, "positions_angstrom": {"As": [[2.34, 10.37, 6.002], [12.978, 0.495, 2.58], [10.107, 13.168, 7.9], [11.225, 9.564, 9.323], [10.858, 13.624, 5.512], [8.62, 11.178, 7.859]], "Ge": [[14.286, 8.806, 7.239], [3.408, 10.496, 9.447], [12.276, 4.8, 5.821], [2.901, 6.138, 14.827], [5.66, 7.82, 1.354], [4.016, 14.69, 5.472], [3.505, 1.935, 8.298], [3.892, 5.097, 12.733], [10.557, 8.425, 7.197], [13.111, 7.951, 0.6], [12.072, 11.682, 8.293], [6.227, 5.068, 1.832], [0.624, 11.486, 8.987], [2.74, 13.553, 11.52]], "Sb": [[0.9, 12.302, 2.398], [8.272, 0.245, 11.522], [9.219, 8.799, 14.919], [5.92, 7.973, 8.748], [11.627, 13.037, 0.081], [6.234, 3.609, 10.394], [0.246, 1.324, 5.613], [4.902, 9.647, 12.627], [5.06, 1.649, 14.21], [10.02, 2.385, 8.173]], "Te": [[14.984, 4.284, 6.217], [12.707, 4.592, 2.967], [6.909, 2.437, 2.54], [3.016, 2.206, 5.557], [13.193, 12.985, 3.072], [3.699, 13.246, 14.279], [0.276, 5.966, 14.82], [13.905, 3.391, 12.243], [1.599, 13.593, 5.002], [0.239, 1.634, 2.783], [3.412, 4.997, 2.06], [4.199, 7.635, 3.73], [5.835, 11.438, 10.263], [5.116, 14.65, 2.923], [7.193, 9.966, 1.481], [13.593, 11.113, 6.188], [9.066, 5.866, 0.988], [4.066, 12.238, 1.82], [0.36, 5.748, 11.98], [3.455, 8.764, 0.082], [2.472, 13.647, 8.787], [11.992, 8.758, 12.909], [9.002, 3.035, 10.974], [1.652, 7.968, 6.963], [11.734, 1.011, 11.816], [1.081, 9.794, 3.74], [10.701, 6.309, 12.268], [11.866, 4.978, 8.726], [6.333, 12.36, 7.284], [13.154, 0.41, 15.035], [14.985, 9.943, 0.39], [6.838, 7.636, 13.178], [8.508, 1.202, 14.214], [13.665, 12.846, 9.97], [0.594, 15.061, 12.009], [11.888, 4.456, 13.898], [4.883, 9.827, 5.444], [11.231, 9.497, 2.001], [6.481, 6.062, 4.537], [14.523, 3.878, 8.984], [6.179, 4.288, 14.035], [1.01, 14.398, 14.728], [12.512, 7.534, 5.602], [1.719, 11.014, 11.543], [10.944, 13.329, 12.36], [9.243, 4.585, 5.11], [9.695, 2.966, 2.884], [5.484, 0.955, 11.14], [3.805, 1.807, 1.863], [7.851, 0.498, 7.96], [13.598, 8.58, 9.733], [0.875, 0.963, 8.921], [3.035, 4.431, 9.261], [3.728, 7.941, 10.589], [9.156, 9.972, 5.57], [9.904, 7.208, 3.243], [7.917, 6.944, 10.505], [7.026, 12.603, 13.186], [11.818, 0.978, 5.795], [9.202, 6.262, 7.851], [9.258, 10.879, 12.759], [4.666, 5.74, 7.348], [6.448, 2.946, 7.58], [7.069, 12.346, 4.49], [12.075, 0.691, 9.067], [2.626, 2.832, 13.295], [14.556, 6.615, 2.788], [13.528, 11.513, 13.703], [8.067, 13.858, 0.418], [8.739, 14.532, 4.251]]}}, "run_times": ["melt and quench on a learned NEP in LAMMPS, and an anneal on PET-MAD-S 1.6, 6 runs (100 atoms): 843 to 1,000 s each on 4 vCPUs (AMD EPYC).", "r²SCAN+rVV10 relaxation in VASP, 6 runs (100 atoms): 670 to 7,864 s each on 16 vCPUs (AMD EPYC).", "r²SCAN response to a field in VASP, 2 runs (100 atoms): 2,421 to 2,496 s each on 16 vCPUs (AMD EPYC).", "r²SCAN+rVV10 force constants in VASP, 2 runs (100 atoms): 445 to 765 s each on 16 vCPUs (AMD EPYC).", "r²SCAN+rVV10 elastic constants in VASP, 6 runs (100 atoms): 1,001 to 1,852 s each on 16 vCPUs (AMD EPYC, Intel Xeon).", "HSE06 levels in VASP, 4 runs (100 atoms): 150 to 238 s each on 16 vCPUs (AMD EPYC, Intel Xeon).", "r²SCAN optical spectrum in VASP, 4 runs (100 atoms): 375 to 1,133 s each on 16 vCPUs (AMD EPYC, Intel Xeon).", "r²SCAN response to a field in VASP, with no result, 2 runs: 71 to 141 s each on 16 vCPUs (AMD EPYC, Intel Xeon)."]}